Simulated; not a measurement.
{"series": "The step along [0001] between (10-10) terraces, on the (3-1-20) faces of hcp crystals", "what_changes": "the crystal", "about": "These values are gathered from the members' own records, and the series may have further members that aren't given here. A pair of members is compared in the methods that have both. The methods disagree on it if two put it in opposite orders, each by more than any stated margin, and it's otherwise too close to tell if one is within that margin. Signs are counted likewise. A percentage is null where the mean size is within the margin. Agreement between methods doesn't show that they're right.", "quantities": [{"quantity": "the step's energy, in meV/Å, with its lowest ending", "methods_and_checks": [{"for": ["Co"], "about": "Single points in VASP on PBEsol's structures, each stretched to the method's own bulk lattice, at 0 K and with no reconstruction. The slabs are about 18 Å thick, with 0.3 eV of smearing. The method missed our check against 13 measured step energies: r²SCAN+rVV10 was within 20% on Cu, Ag, Pt and Pb, but far off on TiN(111) and Nb(110). Its dipoles were 28% and 76% under two measured ones. For cobalt, r²SCAN+rVV10 may be unreliable. Unlike PBEsol, RPBE and the LDA, it puts the fcc crystal below the hcp one in our runs, and its energies of steps on fcc Co(100) are 53 to 71% above PBEsol's."}, {"for": ["Ru"], "about": "Single points in VASP on PBEsol's structures, each stretched to the method's own bulk lattice, at 0 K and with no reconstruction. The slabs are about 18 Å thick, with 0.3 eV of smearing. The method missed our check against 13 measured step energies: r²SCAN+rVV10 was within 20% on Cu, Ag, Pt and Pb, but far off on TiN(111) and Nb(110). Its dipoles were 28% and 76% under two measured ones."}], "members": [{"member": "Co", "r²SCAN+rVV10": 119.7, "PBEsol": 161.8, "RPBE": 119.7, "LDA": 180.7}, {"member": "Ru", "note": "Of the first ending: In r²SCAN+rVV10, spin lowers the thinner slab by 171 meV for each period of step, so that method's values, which are without spin, aren't of its lowest state. The other methods weren't tried with spin. Of the second ending: In r²SCAN+rVV10, spin lowers the thinner slab by 36 meV for each period of step, so that method's values, which are without spin, aren't of its lowest state. The other methods weren't tried with spin.", "r²SCAN+rVV10": 269.9, "PBEsol": 266.0, "RPBE": 221.4, "LDA": 278.1}], "agreement": {"margin": 3.0, "all methods": {"on_each_member's_sign": {"agree": 2, "disagree": 0}, "on_each_pair's_order": {"agree": 1, "disagree": 0}}, "PBEsol against r²SCAN+rVV10": {"on_each_member's_sign": {"agree": 2, "disagree": 0}, "on_each_pair's_order": {"agree": 1, "disagree": 0}, "mean_difference": 19.1, "mean_absolute_difference_as_percent_of_the_mean_size": 11.8, "mean_absolute_difference_in_changes_between_members_as_percent_of_their_mean_size": 30.6}, "RPBE against r²SCAN+rVV10": {"on_each_member's_sign": {"agree": 2, "disagree": 0}, "on_each_pair's_order": {"agree": 1, "disagree": 0}, "mean_difference": -24.2, "mean_absolute_difference_as_percent_of_the_mean_size": 12.4, "mean_absolute_difference_in_changes_between_members_as_percent_of_their_mean_size": 32.3}, "LDA against r²SCAN+rVV10": {"on_each_member's_sign": {"agree": 2, "disagree": 0}, "on_each_pair's_order": {"agree": 1, "disagree": 0}, "mean_difference": 34.6, "mean_absolute_difference_as_percent_of_the_mean_size": 17.8, "mean_absolute_difference_in_changes_between_members_as_percent_of_their_mean_size": 35.2}}}, {"quantity": "the step's dipole, in debye for each period, with its lowest ending", "methods_and_checks": [{"for": ["Co"], "about": "Single points in VASP on PBEsol's structures, each stretched to the method's own bulk lattice, at 0 K and with no reconstruction. The slabs are about 18 Å thick, with 0.3 eV of smearing. The method missed our check against 13 measured step energies: r²SCAN+rVV10 was within 20% on Cu, Ag, Pt and Pb, but far off on TiN(111) and Nb(110). Its dipoles were 28% and 76% under two measured ones. For cobalt, r²SCAN+rVV10 may be unreliable. Unlike PBEsol, RPBE and the LDA, it puts the fcc crystal below the hcp one in our runs, and its energies of steps on fcc Co(100) are 53 to 71% above PBEsol's."}, {"for": ["Ru"], "about": "Single points in VASP on PBEsol's structures, each stretched to the method's own bulk lattice, at 0 K and with no reconstruction. The slabs are about 18 Å thick, with 0.3 eV of smearing. The method missed our check against 13 measured step energies: r²SCAN+rVV10 was within 20% on Cu, Ag, Pt and Pb, but far off on TiN(111) and Nb(110). Its dipoles were 28% and 76% under two measured ones."}], "members": [{"member": "Co", "r²SCAN+rVV10": 0.146, "PBEsol": 0.179, "RPBE": 0.164, "LDA": 0.183}, {"member": "Ru", "note": "Of the first ending: In r²SCAN+rVV10, spin lowers the thinner slab by 171 meV for each period of step, so that method's values, which are without spin, aren't of its lowest state. The other methods weren't tried with spin. Of the second ending: In r²SCAN+rVV10, spin lowers the thinner slab by 36 meV for each period of step, so that method's values, which are without spin, aren't of its lowest state. The other methods weren't tried with spin.", "r²SCAN+rVV10": 0.244, "PBEsol": 0.241, "RPBE": 0.379, "LDA": 0.236}], "agreement": {"margin": 0.02, "all methods": {"on_each_member's_sign": {"agree": 2, "disagree": 0}, "on_each_pair's_order": {"agree": 1, "disagree": 0}}, "PBEsol against r²SCAN+rVV10": {"on_each_member's_sign": {"agree": 2, "disagree": 0}, "on_each_pair's_order": {"agree": 1, "disagree": 0}, "mean_difference": 0.015, "mean_absolute_difference_as_percent_of_the_mean_size": 9.2, "mean_absolute_difference_in_changes_between_members_as_percent_of_their_mean_size": 36.7}, "RPBE against r²SCAN+rVV10": {"on_each_member's_sign": {"agree": 2, "disagree": 0}, "on_each_pair's_order": {"agree": 1, "disagree": 0}, "mean_difference": 0.0765, "mean_absolute_difference_as_percent_of_the_mean_size": 39.2, "mean_absolute_difference_in_changes_between_members_as_percent_of_their_mean_size": 119.4}, "LDA against r²SCAN+rVV10": {"on_each_member's_sign": {"agree": 2, "disagree": 0}, "on_each_pair's_order": {"agree": 1, "disagree": 0}, "mean_difference": 0.0145, "mean_absolute_difference_as_percent_of_the_mean_size": 11.5, "mean_absolute_difference_in_changes_between_members_as_percent_of_their_mean_size": 45.9}}}]}